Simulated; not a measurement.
{"formula": "RbLi4Ag3F12", "space_group": "Im-3", "property": "Bader charges", "method": {"name": "r²SCAN, with Bader's analysis of the density", "program": "our DFT code", "known_error": "In our tests on over 100 crystals, our DFT code's and VASP's mean charges of an element differed by 0.01 e in the median, and by about 0.3 e at most, in perchlorates, where our DFT code's match a calculation with all the electrons."}, "notes": ["A Bader charge is not an oxidation state: in a salt it's usually smaller, and in an alloy it also counts how the atoms share the space.", "Our own script averages the atoms' charges, and gives any maximum of the density on a bond between two like atoms of a non-metal or metalloid to those atoms.", "Electrons between the atoms, as in an electride, count as an atom's unless the density has a maximum there.", "The remaining notes are on the crystal's structure and ground state.", "Without a U, r²SCAN can turn an insulating oxide or halide with moments into a metal.", "r²SCAN can give a metal moments that are too large, or that the real one lacks, and can choose the wrong order."], "caution": "The crystal's structure or ground state is in some doubt; see the notes after the results.", "values": {"mean_charges_e": {"Rb": 0.9, "Li": 0.92, "Ag": 1.34, "F": -0.72}, "mean_basin_volumes_Å3": {"Rb": 19.8, "Li": 3.0, "Ag": 14.4, "F": 12.9}}, "structure": {"cell": {"a": 7.724}, "sites": [["Rb", "2a", 0, 0, 0], ["Li", "8c", 0.25, 0.25, 0.25], ["Ag", "6b", 0, 0.5, 0.5], ["F", "24g", 0, 0.1872, 0.3125]], "relaxed_in": "r²SCAN", "starting_structure": "a calculated one from the Alexandria database"}, "ground_state": {"method": "r²SCAN", "program": "our DFT code", "energy_above_hull_meV_per_atom": 11, "magnetic_order": "ferromagnetic", "kind_of_order_is_decided_in_this_method": false}, "notes_on_the_results": {"notes": ["The remaining notes are on the crystal's structure and ground state.", "The magnetic order is undecided, since the lowest states are too close to rank with confidence.", "The ground state's Fermi level lies less than 0.1 eV above a gap of about 0.9 eV, with 2 electrons between them for every 20 atoms, and less than 0.1 eV below a gap of about 0.9 eV, with 1 hole between them for every 20 atoms."]}, "run_times": {"this_property": ["Our DFT code, r²SCAN single point with Bader charges (20 atoms, 8×8×8 k-mesh, spin-polarised): 38 s on 16 vCPUs (Intel Xeon)."]}}